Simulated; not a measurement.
{"series": "AlHBr2*, on the clean faces of conductors", "what_changes": "the face", "about": "These values are gathered from the members' own records, and the series may have further members that aren't given here. A pair of members is compared in the methods that have both. The methods disagree on it if two put it in opposite orders, each by more than any stated margin, and it's otherwise too close to tell if one is within that margin. Signs are counted likewise. A percentage is null where the mean size is within the margin. Agreement between methods doesn't show that they're right.", "quantities": [{"quantity": "the energy of AlHBr2(g) → AlHBr2*, in eV", "methods_and_checks": ["Plane-wave PAW DFT. rev-vdW-DF2 made the structures and vibrations, from starts that learned potentials proposed, and r²SCAN+rVV10, optB88-vdW and RPBE are single points on those structures. optB88-vdW is close kin to rev-vdW-DF2, so their agreement shows little, and RPBE has no dispersion, so it binds large fragments too weakly. A star marks what is adsorbed. Each fragment is alone in its cell on a clean face, where a film that grows is crowded and rough. Energies are electronic, with no zero-point energy unless they say so. Against 9 binding energies of H, O and small molecules on Ru, Rh and Ir, derived from measurements, the mean absolute error was 0.33 eV (29% of the mean size) in rev-vdW-DF2, 0.49 (43%) in r²SCAN+rVV10, 0.33 (29%) in optB88-vdW and 0.29 (25%) in RPBE. In rev-vdW-DF2, all of them were too strong. RPBE's error is mostly that of NH₃ and two alkanes, which it binds too weakly or not at all. In rev-vdW-DF2, 7 differences between them of over 0.2 eV (0.61 on average) were 25% off, and 100% had the right sign. So rev-vdW-DF2 missed our pass mark (0.2 eV and 25%, with differences under 50% off and 85% right in sign). Trends between faces are barely tested. No measured case had a halogen, a precursor or a large ligand, or was on Mo or a compound. In all 26 whole reactions that were checked against tabulated enthalpies (of metal halides, carbonyls and RuO₄), all four methods put the way from the gaseous precursor to the film too far uphill, by a mean 1.6 to 1.9 eV a molecule (47% to 57% of the mean size). Their spread doesn't show this error, and how it's shared among the steps is unknown."], "members": [{"member": "Al₃Sc(111)", "note": "In DFT 1 of its 5 starts didn't stay whole, and the lowest of those became AlHBr* + Br*, so this minimum may be a high and short-lived one, whose energy is no guide to how strongly the face binds it.", "rev-vdW-DF2": -1.92, "r²SCAN+rVV10": -1.99, "optB88-vdW": -1.93, "RPBE": -1.03}, {"member": "Al₃Ta(110)", "rev-vdW-DF2": -2.34, "r²SCAN+rVV10": -2.55, "optB88-vdW": -2.29, "RPBE": -1.6}, {"member": "Al₃Ti(110)", "rev-vdW-DF2": -2.12, "r²SCAN+rVV10": -2.28, "optB88-vdW": -2.07, "RPBE": -1.39}, {"member": "D0₂₃-ZrAl₃(110)", "rev-vdW-DF2": -2.34, "r²SCAN+rVV10": -2.52, "optB88-vdW": -2.28, "RPBE": -1.63}, {"member": "Mo(110)", "note": "In DFT 3 of its 5 starts didn't stay whole, and the lowest of those became AlBr* + Br* + H*, so this minimum may be a high and short-lived one, whose energy is no guide to how strongly the face binds it.", "rev-vdW-DF2": -2.92, "r²SCAN+rVV10": -3.23, "optB88-vdW": -2.86, "RPBE": -1.96}, {"member": "W(110)", "note": "In DFT 1 of its 5 starts didn't stay whole, and the lowest of those became AlHBr* + Br*, so this minimum may be a high and short-lived one, whose energy is no guide to how strongly the face binds it.", "rev-vdW-DF2": -2.99, "r²SCAN+rVV10": -3.37, "optB88-vdW": -2.9, "RPBE": -2.03}, {"member": "γ-TiAl(110)", "rev-vdW-DF2": -2.1, "r²SCAN+rVV10": -2.32, "optB88-vdW": -2.07, "RPBE": -1.44}], "agreement": {"margin": 0.05, "all methods but RPBE": {"on_each_member's_sign": {"agree": 7, "disagree": 0}, "on_each_pair's_order": {"agree": 18, "disagree": 0, "too_close_to_tell": 3}}, "all methods": {"on_each_member's_sign": {"agree": 7, "disagree": 0}, "on_each_pair's_order": {"agree": 18, "disagree": 0, "too_close_to_tell": 3}}, "r²SCAN+rVV10 against rev-vdW-DF2": {"on_each_member's_sign": {"agree": 7, "disagree": 0}, "on_each_pair's_order": {"agree": 19, "disagree": 0, "too_close_to_tell": 2}, "mean_difference": -0.219, "mean_absolute_difference_as_percent_of_the_mean_size": 9.1, "mean_absolute_difference_in_changes_between_members_as_percent_of_their_mean_size": 25.0}, "optB88-vdW against rev-vdW-DF2": {"on_each_member's_sign": {"agree": 7, "disagree": 0}, "on_each_pair's_order": {"agree": 18, "disagree": 0, "too_close_to_tell": 3}, "mean_difference": 0.0471, "mean_absolute_difference_as_percent_of_the_mean_size": 2.1, "mean_absolute_difference_in_changes_between_members_as_percent_of_their_mean_size": 7.3}, "RPBE against rev-vdW-DF2": {"on_each_member's_sign": {"agree": 7, "disagree": 0}, "on_each_pair's_order": {"agree": 19, "disagree": 0, "too_close_to_tell": 2}, "mean_difference": 0.807, "mean_absolute_difference_as_percent_of_the_mean_size": 33.8, "mean_absolute_difference_in_changes_between_members_as_percent_of_their_mean_size": 30.8}}}]}